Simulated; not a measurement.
{"formula": "Gd(SeO3)Cl", "space_group": "Pnma", "property": "lattice thermal conductivity", "of": {"temperature_K": 600}, "method": {"name": "the phonons' Boltzmann equation with three-phonon, four-phonon and isotope scattering but none by spins, and wave-like tunnelling between branches, on forces from r²SCAN", "program": "The DFT code, phono3py 4.13 and FourPhonon 1.3, with our own scripts for the force constants", "known_error": "In our tests near 300 K, some in PBEsol, crystals that were too anharmonic for this method or had imaginary modes came out at 0.3 to 4 times the measured value."}, "notes": ["The crystal is taken as perfectly ordered, and any mixing of its elements on one kind of site, as in a solid solution, would usually lower the conductivity, and greatly if their masses differ widely.", "The forces are those of the antiferromagnetic state that was calculated, at 0 K. Heat that the spins carry is left out, and so is their scattering of phonons. That scattering would lower the lattice's part, above all where the spins are disordered. In our test at 300 K, MnF₂, MnO and MnTe, and NiO and Fe₂O₃ with a U, came out at 0.7 to 1.4 times their measured conductivities, but Cr₂O₃ at 3.4 times.", "An element's sites are numbered in the order in which the structure lists them.", "Wavevectors q are in the reciprocal axes of the conventional cell.", "The remaining notes are on the crystal's structure and ground state.", "The gap in r²SCAN is typically 20 to 30% too narrow, by our tests.", "r²SCAN can choose the wrong magnetic order, or give one to a crystal that really has none."], "caution": "Some of these results are doubtful; see the notes after them.", "values": {"conductivity_W_per_m_K": null}, "structure": {"cell": {"a": 7.345, "b": 7.043, "c": 8.9}, "sites": [["Gd", "4c", 0.1072, 0.25, 0.0389], ["Se", "4c", 0.2122, 0.25, 0.6318], ["Cl", "4c", 0.4416, 0.25, 0.1828], ["O", "4c", 0.2514, 0.25, 0.817], ["O", "8d", 0.1425, 0.5745, 0.0693]], "relaxed_in": "r²SCAN", "starting_structure": "a calculated one from the Materials Project"}, "ground_state": {"method": "r²SCAN", "program": "dft", "energy_above_hull_meV_per_atom": 0, "magnetic_order": "antiferromagnetic", "kind_of_order_is_decided_in_this_method": false}, "notes_on_the_results": {"notes": ["The conductivity isn't settled, since at 600 K the calculated widths of its phonons are on average 9.7% of their frequencies, and we trust this perturbation theory only up to 8%. Without four-phonon scattering, whose calculated rates are unsure once they are so high, the mean width would be 4.6%. The fitted force constants give no imaginary phonon.", "The solution itself came to 1.01 W/(m K), as a mean over directions. That and the figures below may be far off, and count as no values. In our tests, crystals that were too anharmonic mostly came out at 0.4 to 0.9 times their measured conductivities, but CuI at 4 times. The force constants were fitted to the forces in 58 randomly displaced supercells, with Born charges found by perturbation theory with PBEsol, on the crystal as relaxed in that.", "By direction, the solution came to 0.56 W/(m K) along a, 1.48 along b and 0.99 along c.", "The heat capacity is 2.02 MJ/(m³ K). In displacements as large as classical thermal motion's, the cubic forces are 23% of the harmonic ones. The strongest bonds set that figure, which says little of a loosely held atom. Over all the modes, most of which carry little heat, the phonons' widths are on average 9.7% of their frequencies, and would be 4.6% without four-phonon scattering. Four-phonon collisions make 37% of the scattering of those that carry the heat.", "Half of the heat is carried by phonons below 41 cm⁻¹, and nine tenths below 193, in a spectrum that reaches 893 and whose widest gap runs from 533 to 644. Half is carried by free paths of over 7.0 nm, in modes that hold 0.94% of the heat capacity. Half is carried by phonons that are faster than 2.2 km/s, and half by those that live longer than 2.6 ps. These medians follow whichever modes still carry the heat, so more scattering can raise them. Those figures are of the mean over directions. In the worst one, half of the heat is carried by modes that hold 0.28% of the heat capacity, and the carriers' velocities have a median component that way of 1.5 km/s, and their lifetimes a median of 3.9 ps. In the best, those are 0.62%, 2.2 km/s and 2.0 ps.", "By frequency, in steps of 100 cm⁻¹ from zero, the shares of the heat are 82, 9, 3, 0, 1 and 1%, with 5% above 600. By branch, counted from the lowest at each wavevector, the first 6 carry 18, 27, 21, 7, 1 and 1%, and the other 66 together 26%.", "These are the 8 modes with the largest shares of the heat on this mesh of 245 wavevectors, each with its number of equivalent wavevectors, its frequency, speed and lifetime, and their joint share: branch 2 at q = (0, 1/7, 0), ×2, 13 cm⁻¹, 1.9 km/s, 46 ps, 3.5%; branch 3 at q = (1/7, 1/7, 0), ×4, 39 cm⁻¹, 5.2 km/s, 3.7 ps, 3.4%; branch 3 at q = (0, 1/7, 0), ×2, 39 cm⁻¹, 5.4 km/s, 5.3 ps, 3.0%; branch 2 at q = (1/7, 0, 1/5), ×4, 18 cm⁻¹, 2.3 km/s, 13 ps, 2.5%; branch 2 at q = (2/7, 1/7, 1/5), ×8, 40 cm⁻¹, 4.1 km/s, 2.9 ps, 2.5%; branch 2 at q = (1/7, 1/7, 1/5), ×8, 38 cm⁻¹, 3.2 km/s, 3.6 ps, 2.3%; branch 2 at q = (1/7, 1/7, 0), ×4, 22 cm⁻¹, 2.3 km/s, 12 ps, 2.1%; branch 1 at q = (0, 0, 1/5), ×2, 15 cm⁻¹, 1.7 km/s, 28 ps, 2.0%. The modes nearest Γ also stand for the longer waves that the mesh misses, so their shares, and those of the lowest frequencies, depend on the mesh. The four-phonon rates are sampled at random, so the lifetime and share of a mode that is scattered mostly that way can be far off.", "It would be 49% higher without four-phonon scattering, the same with one isotope of each element, and the same by relaxation times, which treat every collision as resisting the flow. Tunnelling between modes gives 36% of it, or 0.36 W/(m K), which is left out of the shares of the heat above. Our own correction for the longest sound waves, which phono3py's mesh samples poorly, gives 9% of the conductivity. In grains of 100 nm, whose walls scatter every phonon, it is 0.94 W/(m K), or 93% as much. That includes 0.36 W/(m K) of tunnelling, which was calculated again with the walls' scattering added to the modes' widths. Of the heat in those grains, tunnelling aside, half is carried below 43 cm⁻¹ and nine tenths below 237, and the lowest three branches carry 62%. With tunnelling, the conductivity within such a grain is 0.52 W/(m K) along a, 1.37 along b and 0.91 along c. Tunnelling isn't calculated again for the mean values without four-phonon scattering and with one isotope of each element, but is held at 0.36 W/(m K).", "By the fitted force constants, the lowest optical mode at Γ is 38 cm⁻¹, moving the atoms mostly along b, with 44% of its kinetic energy on Gd, 36% on Se and 14% on O (13% on O2); and the lowest mode of the waves that double the cell, at q = (1/2, 0, 0), is 24 cm⁻¹, moving the atoms mostly along b, with 48% of its kinetic energy on Gd, 25% on Se, 14% on O (12% on O2) and 13% on Cl. Under 40 cm⁻¹ the fit can be off by tens of cm⁻¹, and can hide a weak instability. A mode can be low because its atoms are heavy, so these shares needn't show which atom is held most loosely.", "At 600 K its phonons are strongly damped. Heat then also shifts their frequencies, which is left out, and can change the value by a third or more.", "A separate calculation of its harmonic spectrum, by frozen waves, found no imaginary mode at its own wavevectors.", "The remaining notes are on the crystal's structure and ground state.", "The magnetic order is undecided, since the lowest states are too close to rank with confidence."]}, "run_times": {"this_property": ["Drawing of randomly displaced supercells: 2 s on 4 vCPUs (AMD EPYC).", "r²SCAN single point, 62 runs (spin-polarised): from 23 s (72 atoms, 4 k-points) to 98 s (120 atoms, 6 k-points) on 16 vCPUs (AMD EPYC), summing to 48 min.", "PBEsol single point (24 atoms, 24 k-points, spin-polarised): 23 s on 4 vCPUs (AMD EPYC).", "PBEsol single point (24 atoms, 96 k-points, spin-polarised): 20 s on 16 vCPUs (AMD EPYC).", "PBEsol relaxation (24 atoms, 24 k-points, spin-polarised, 7 steps): 26 s on 16 vCPUs (AMD EPYC).", "PBEsol single point with band energies, 3 runs (24 atoms, 96 k-points, spin-polarised): from 22 s (bands at 17 k-points) to 38 s (bands at 69 k-points) on 16 vCPUs (AMD EPYC), summing to 90 s.", "PBEsol DFPT permittivity and Born charges with their ground state (24 atoms, 24 k-points, further k-points of its own for the field's response, spin-polarised): 77 s on 16 vCPUs (AMD EPYC).", "phono3py and FourPhonon, phonon Boltzmann transport with three-phonon scattering and randomly sampled four-phonon processes, after a fit of force constants to given forces (24 atoms, 245 three-phonon q-points): 5.4 min on 16 vCPUs (AMD EPYC).", "Together these used 15 vCPU-hours."]}}